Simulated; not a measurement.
{"formula": "TaCo4B2", "space_group": "Cmmm", "property": "magnetic ground state among collinear orders", "method": {"name": "r²SCAN", "program": "dft", "known_error": "On metals of V to Ni other than oxides and halides in our tests, it told rightly whether a magnet has a net moment or is an antiferromagnet in 82 of 96, made strong magnets' net moments 14% too large on average, and gave moments to 13 of 22 that have no magnetic order. Its competing phases and elements may have used any of our builds. Put on one zero, their energies agreed within 0.13 meV per atom in nine of ten, but about one magnetic run in fifty ended in another state."}, "notes": ["The moments are spins alone, and a site's is that within a sphere whose radius is about 0.4 of its atom's shortest bond.", "A label such as Co1 counts that element's sites, in the structure's order.", "The values with spin–orbit coupling rest on a further run, with no atom moved and the spins started along c. All the others leave it out.", "Moments that are too large can reverse the polarisation's sign, as they do in iron.", "r²SCAN puts the magnetic metals Cr, Fe and Co too low in energy beside many of their compounds, so one that has been made can seem unstable, most of all where that element is among its competing phases.", "In our tests r²SCAN made most magnetic metals' net moments too large, a few by over half. A weak moment can be several times too large, and even a large one may not be real."], "caution": "Some of these results are doubtful; see the notes after them.", "values": {"magnetic_order": "ferromagnetic", "kind_of_order_is_decided_in_this_method": true, "net_moment_μB_per_formula_unit": 5.48, "magnetisation_T": 0.92, "site_moments_μB": {"Co1": 1.55, "Co2": 1.39, "B": -0.05}, "spin_polarisation_at_fermi_level_percent": -26, "with_spin_orbit": {"sizes_of_spin_moments_μB": {"Co": {"from": 1.36, "to": 1.53}}, "net_spin_moment_μB_per_formula_unit": 5.38}, "without_it_on_the_same_k_points": {"sizes_of_spin_moments_μB": {"Co": {"from": 1.37, "to": 1.53}}, "net_spin_moment_μB_per_formula_unit": 5.4}, "list_of_orders": [{"order": "parallel spins", "energy_meV_per_magnetic_atom": 0}, {"order": "spins opposed in none of the Co1–Co2 pairs at 2.38 Å, none of the Co2–Co2 pairs at 2.46 Å and all at 4.31 Å", "energy_meV_per_magnetic_atom": 11.5}, {"order": "spins opposed in half of the Co1–Co2 pairs at 2.38 Å, all of the Co2–Co2 pairs at 2.46 Å and none at 4.31 Å", "energy_meV_per_magnetic_atom": 107}, {"order": "spins opposed in all of the Co1–Co2 pairs at 2.38 Å, all of the Co2–Co2 pairs at 2.46 Å and none at 4.31 Å (0.5 μB on Co)", "energy_meV_per_magnetic_atom": 180}]}, "structure": {"cell": {"a": 3.363, "b": 12.197, "c": 3.367}, "sites": [["Ta", "2a", 0, 0, 0], ["Co", "4i", 0, 0.3201, 0], ["Co", "4j", 0, 0.1766, 0.5], ["B", "4j", 0, 0.4285, 0.5]], "relaxed_in": "r²SCAN", "starting_structure": "a calculated one from the Alexandria database"}, "ground_state": {"method": "r²SCAN", "program": "dft", "energy_above_hull_meV_per_atom": 91}, "notes_on_the_results": {"notes": ["By their coarse meshes of k-points, the list's energies can be several meV off.", "The polarisation is averaged over about 0.1 eV, and is negative since it favours the minority spin.", "This is the lowest state found from 25 collinear starts. The list's distances and energies, per Co, are from rougher runs with fewer k-points, on the structure relaxed from parallel spins. With the two compared states relaxed and with the full k-points, the best other state lies 10.1 meV per Co higher. The list leaves out further states, from +110 up."]}}